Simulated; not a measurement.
{"formula": "Sc8Ge3Te4Se", "space_group": "R-3m", "property": "electric field gradients and quadrupole couplings", "method": {"name": "r²SCAN", "program": "dft", "known_error": "In our tests on 74 crystals, 83 quadrupole couplings of various elements lay typically 10% from the measured ones, and within 25% four times in five, though small ones can be far off."}, "notes": ["The gradients are for atoms at rest. Vzz is the tensor's principal value of largest size. A coupling is the size of eQVzz/h, for the isotope's tabulated quadrupole moment Q (Stone, IAEA, INDC(NDS)-0833, 2021). A site's number counts its element's sites in the structure's order.", "Spin–orbit coupling is left out, which can move the gradients at and beside Te. In our tests it moved some heavy elements' by next to nothing, and Bi's in Bi₂Se₃ by over half."], "caution": "Some of these results are doubtful; see the notes after them.", "structure": {"cell": {"a": 8.017, "c": 20.031}, "sites": [["Sc", "6c", 0, 0, 0.2393], ["Sc", "18h", 0.1622, 0.8378, 0.0943], ["Ge", "9d", 0.5, 0, 0.5], ["Te", "3a", 0, 0, 0], ["Te", "9e", 0.5, 0, 0], ["Se", "3b", 0, 0, 0.5]], "relaxed_in": "r²SCAN", "starting_structure": "a calculated one from the Alexandria database"}, "values": {"sites": {"Sc1": {"Vzz_1e21_V_per_m2": 0.1, "asymmetry": 0.0, "Vzz_axis": "along c", "isotope": "45Sc", "quadrupole_coupling_size_MHz": 0.53, "highest_NQR_line_MHz": 0.114}, "Sc2": {"Vzz_1e21_V_per_m2": 1.95, "asymmetry": 0.25, "Vzz_axis": "along its bonds to Se and Te", "isotope": "45Sc", "quadrupole_coupling_size_MHz": 10.3, "highest_NQR_line_MHz": 2.2}, "Ge": {"Vzz_1e21_V_per_m2": 0.72, "asymmetry": 0.06, "isotope": "73Ge", "quadrupole_coupling_size_MHz": 3.43, "highest_NQR_line_MHz": 0.571}, "Te1": {"Vzz_1e21_V_per_m2": 3.04, "asymmetry": 0.0}, "Te2": {"Vzz_1e21_V_per_m2": 3.89, "asymmetry": 0.74}, "Se": {"Vzz_1e21_V_per_m2": -0.81, "asymmetry": 0.0}}}, "ground_state": {"method": "r²SCAN", "program": "dft", "energy_above_hull_meV_per_atom": 0, "magnetic_order": "none"}, "notes_on_the_results": {"notes": ["At Sc1, a coarser mesh of k-points changes the gradient by 18%.", "At Ge, Te1, Te2 and Se, a coarser mesh of k-points may change the gradient by up to a quarter, or by 0.04 × 10²¹ V/m² where it is small."]}, "run_times": {"this_property": ["r²SCAN single point with electric field gradients (16 atoms, 8×8×8 k-mesh): 18 s on 16 vCPUs (AMD EPYC).", "r²SCAN single point with electric field gradients (16 atoms, 6×6×6 k-mesh): 33 s on 4 vCPUs (Intel Xeon).", "Together these used 7.0 vCPU-minutes."]}}